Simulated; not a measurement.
{"formula": "Ba3F8", "space_group": "Cm", "property": "Bader charges", "method": {"name": "r²SCAN, with Bader's analysis of the density", "program": "our DFT code", "known_error": "In our tests on over 100 crystals, our DFT code's and VASP's mean charges of an element differed by 0.01 e in the median, and by about 0.3 e at most, in perchlorates, where our DFT code's match a calculation with all the electrons."}, "notes": ["Sites are numbered by element in the order of the structure's list, and are given only where an element's atoms differ by 0.05 e or more.", "A Bader charge is not an oxidation state: in a salt it's usually smaller, and in an alloy it also counts how the atoms share the space.", "Our own script averages the atoms' charges, and gives any maximum of the density on a bond between two like atoms of a non-metal or metalloid to those atoms.", "The remaining notes are on the crystal's structure and ground state.", "Where the moments lie on non-metals, the gap in r²SCAN can be far narrower than a hybrid functional's.", "r²SCAN can choose the wrong magnetic order, or give one to a crystal that really has none."], "caution": "The crystal's structure or ground state is in some doubt; see the notes after the results.", "values": {"mean_charges_e": {"Ba": 1.73, "F": -0.65}, "charges_of_unlike_sites_e": {"F1": -0.43, "F2": -0.49, "F3": -0.83, "F4": -0.46, "F5": -0.84}, "mean_basin_volumes_Å3": {"Ba": 24.0, "F": 15.2}}, "structure": {"cell": {"a": 7.738, "b": 11.626, "c": 4.328, "beta": 94.58}, "sites": [["Ba", "2a", 0, 0, 0], ["Ba", "4b", 0.0308, 0.3181, 0.4941], ["F", "2a", 0.4301, 0, 0.1047], ["F", "2a", 0.6386, 0, 0.8808], ["F", "4b", 0.1124, 0.2192, 0.0089], ["F", "4b", 0.2144, 0.0832, 0.5301], ["F", "4b", 0.3554, 0.3732, 0.4862]], "relaxed_in": "r²SCAN", "starting_structure": "a calculated one from the Alexandria database"}, "ground_state": {"method": "r²SCAN", "program": "our DFT code", "energy_above_hull_meV_per_atom": 74, "magnetic_order": "ferromagnetic", "kind_of_order_is_decided_in_this_method": false}, "notes_on_the_results": {"notes": ["The remaining notes are on the crystal's structure and ground state.", "The magnetic order is undecided, since the lowest states are too close to rank with confidence."]}, "run_times": {"this_property": ["Our DFT code, r²SCAN single point with Bader charges (11 atoms, 200 k-points, spin-polarised): 35 s on 16 vCPUs (AMD EPYC)."]}}